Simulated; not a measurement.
{"pair": "Sn–Os", "atomic_numbers": [50, 76], "series": ["Short-range repulsion between Sn and another atom", "Short-range repulsion between Os and another atom"], "about": "The energy of two neutral atoms as they're pushed together, over that of the separate atoms in the same method. It sets how an ion scatters and slows in plasma etching, sputtering and implantation. Each value is that of the lowest electronic state found with the nuclei at rest. A real collision can be too fast to stay in that state, and can eject electrons, and in a solid the neighbours change the last few eV.", "method": "All-electron calculations in PySCF, spin-unrestricted, with scalar relativity (spin-free X2C), Gaussian nuclei, density fitting and no spin–orbit coupling. The basis is Dyall's uncontracted all-electron triple-zeta one, to which we added even-tempered diffuse functions, and d and f functions in its gaps. It has no counterpoise correction. Of the functionals, r²SCAN is the main one, and only ωB97M-V has a term for dispersion.", "search": "At each distance r²SCAN searched the spins and the numbers of filled σ, π, δ and φ orbitals, in the like double-zeta basis, with real orbitals and the symmetry C2v. It moved one electron at a time, tried the neighbouring distances' configurations and orbitals, and tried opposite spins on the two atoms. The other methods ranked up to twelve of its configurations within 2 eV of its lowest, in that basis. Its own lowest few and each of theirs were then run in the triple-zeta basis, where each method gives its lowest. They all start from r²SCAN's orbitals, so they can miss a state that it puts higher or lacks, as where Hartree–Fock would part the two spins further, or slide into another of the same symmetry. No solution's stability was tested, so one may be a saddle point, and too high. For each free atom, up to eight within 2 eV were run in every method. A d-block atom was also run from every high-spin filling of its s and d orbitals, and of their hybrids. Under about 100 eV, Hartree–Fock then made a like search of its own for the pair, and gives the lower of its two results. MP2 and CCSD(T) weren't run on that search's states.", "correlated_methods": "CCSD(T) is unrestricted MP2 in the triple-zeta basis, plus the difference between CCSD(T) and MP2 in the double-zeta one, without its highest empty orbitals. For the pair it's the lowest over the configurations that are lowest in r²SCAN, ωB97M-V or MP2. A run with an amplitude over 0.6 has broken down, and isn't counted, for the pair or for an atom. CCSD(T) also needs the same Hartree–Fock determinant in both bases. So under 100 eV it isn't given where a jump in the difference between their MP2 correlation energies suggests otherwise, as at about 0.2% of points. MP2 and CCSD(T) correlate the outer 22 of the 126 electrons, and are given only at distances where a gap still lies between those and the rest. In MP2 tests of four heavy pairs that freeze shallow shells, that raised the repulsion by up to 4% at 20 to 110 eV, and by up to 16% at a few eV.", "formulas": "ZBL, Kr–C and Molière aren't calculations of this pair. They're the general screened Coulomb formulas that simulators of sputtering and implantation use, with the last two on Firsov's screening length, as in SDTrimSP's manual (Mutzke et al., report IPP 2019-02).", "numerical_checks": "A sample of 89 pairs was searched again, about twice as widely. Atoms with open d shells are the hardest to search, and there is one such atom in 39 of those pairs, and two in 14. Of the sample's 1845 distances, the second search was over 0.05 eV lower at 5 (at worst by 0.08 eV, for Mg–La at 2.2 Å, or 4% of its energy of 2.11 eV), and the first at 4 (at worst by 0.12 eV, for Br–Zr at 2 Å, or 7.1% of its energy of -1.67 eV). At 24 test geometries of 12 pairs, a much finer grid, exact integrals on the same density, and dropping fewer nearly dependent functions each moved r²SCAN's repulsion by at most 0.004 eV, and at most 0.7%.", "lab_check": "This sort of pair hasn't been checked against measurements, which we have only for pairs of noble gases. Pairs of noble gases missed our check against 26 curves of 14 pairs, which were fitted to the scattering of fast beams between 1954 and 1974, and mostly come from one review (Leonas, Sov. Phys. Usp. 15, 266 (1973)). At the middles of those curves, from 0.4 to 78 eV, r²SCAN's closest approach is off by a mean 5.4% (the mark was 5%, the signed mean is +3.7% and the worst 13%), CCSD(T)'s by 5.4% and the ZBL formula's by 9.7%. In its changes between pairs, of a mean 0.61 Å, r²SCAN is off by 21% (the mark was a third), with the right sign in 219 of the 222 over 0.1 Å.", "doubts": ["All the methods lack spin–orbit coupling, which is strong in Os. In rough tests of six pairs with W, Pt, Pb or Bi (smeared r²SCAN without spin, in the double-zeta basis), it raised the repulsion by 8 to 48% at 2 to 5 eV, and moved it by up to 5% near 35 eV, and by at most 0.6% over 200 eV. So the last few eV are probably too low, and the free atom's spin needn't be the real one's."], "free_atoms_in_r²SCAN": {"Sn": {"spin": 2, "highest_filled_level_eV": -4.41}, "Os": {"spin": 4, "highest_filled_level_eV": -5.02}}, "energies_eV": [{"distance_Å": 0.4, "r²SCAN": 8318.8, "LDA": 8296.8, "PBE0": 8313.3, "ωB97M-V": 8318.2, "Hartree–Fock": 8329.0, "ZBL": 9157.8, "Kr–C": 7982.8, "Molière": 9670.2}, {"distance_Å": 0.45, "r²SCAN": 5762.2, "LDA": 5745.0, "PBE0": 5758.6, "ωB97M-V": 5762.6, "Hartree–Fock": 5770.4, "ZBL": 6450.9, "Kr–C": 5552.3, "Molière": 6987.8}, {"distance_Å": 0.5, "r²SCAN": 4121.3, "LDA": 4107.5, "PBE0": 4119.1, "ωB97M-V": 4122.3, "Hartree–Fock": 4129.7, "ZBL": 4648.7, "Kr–C": 3949.6, "Molière": 5125.5}, {"distance_Å": 0.6, "r²SCAN": 2260.3, "LDA": 2249.1, "PBE0": 2258.6, "ωB97M-V": 2261.0, "Hartree–Fock": 2268.6, "ZBL": 2544.8, "Kr–C": 2107.7, "Molière": 2847.1}, {"distance_Å": 0.7, "r²SCAN": 1294.2, "LDA": 1285.3, "PBE0": 1293.1, "ωB97M-V": 1295.1, "Hartree–Fock": 1302.7, "ZBL": 1468.8, "Kr–C": 1186.1, "Molière": 1629.6}, {"distance_Å": 0.8, "r²SCAN": 760.4, "LDA": 753.4, "PBE0": 759.7, "ωB97M-V": 761.2, "Hartree–Fock": 767.5, "ZBL": 881.9, "Kr–C": 693.0, "Molière": 952.7}, {"distance_Å": 0.9, "r²SCAN": 464.1, "LDA": 458.3, "PBE0": 463.6, "ωB97M-V": 464.7, "Hartree–Fock": 470.2, "ZBL": 546.6, "Kr–C": 416.0, "Molière": 565.9}, {"distance_Å": 1.0, "r²SCAN": 293.1, "LDA": 288.0, "PBE0": 292.7, "ωB97M-V": 293.7, "Hartree–Fock": 299.2, "MP2": 295.7, "CCSD(T)": 296.4, "ZBL": 348.0, "Kr–C": 254.6, "Molière": 340.4}, {"distance_Å": 1.1, "r²SCAN": 188.4, "LDA": 183.8, "PBE0": 188.3, "ωB97M-V": 189.1, "Hartree–Fock": 195.1, "MP2": 190.2, "CCSD(T)": 191.2, "ZBL": 226.8, "Kr–C": 158.1, "Molière": 206.8}, {"distance_Å": 1.2, "r²SCAN": 121.7, "LDA": 117.6, "PBE0": 121.7, "ωB97M-V": 122.5, "Hartree–Fock": 128.5, "MP2": 122.6, "CCSD(T)": 123.9, "ZBL": 151.0, "Kr–C": 99.32, "Molière": 126.7}, {"distance_Å": 1.3, "r²SCAN": 78.64, "LDA": 75.04, "PBE0": 78.83, "ωB97M-V": 79.51, "Hartree–Fock": 85.33, "MP2": 78.94, "CCSD(T)": 80.31, "ZBL": 102.5, "Kr–C": 62.92, "Molière": 78.16}, {"distance_Å": 1.4, "r²SCAN": 50.83, "LDA": 47.64, "PBE0": 51.11, "ωB97M-V": 51.74, "Hartree–Fock": 57.28, "MP2": 50.7, "CCSD(T)": 52.04, "ZBL": 70.75, "Kr–C": 40.15, "Molière": 48.5}, {"distance_Å": 1.5, "r²SCAN": 32.86, "LDA": 29.99, "PBE0": 33.2, "ωB97M-V": 33.78, "Hartree–Fock": 38.5, "MP2": 32.38, "CCSD(T)": 33.68, "ZBL": 49.63, "Kr–C": 25.77, "Molière": 30.25}, {"distance_Å": 1.6, "r²SCAN": 20.28, "LDA": 18.02, "PBE0": 20.67, "ωB97M-V": 21.26, "Hartree–Fock": 25.51, "MP2": 20.5, "CCSD(T)": 21.21, "ZBL": 35.3, "Kr–C": 16.62, "Molière": 18.95}, {"distance_Å": 1.8, "r²SCAN": 6.323, "LDA": 4.232, "PBE0": 6.585, "ωB97M-V": 7.011, "Hartree–Fock": 10.65, "MP2": 6.232, "CCSD(T)": 6.913, "ZBL": 18.51, "Kr–C": 6.994, "Molière": 7.525}, {"distance_Å": 2.0, "r²SCAN": -0.205, "LDA": -2.04, "PBE0": 0.003, "ωB97M-V": 0.428, "Hartree–Fock": 3.599, "MP2": -0.117, "CCSD(T)": 0.241, "ZBL": 10.09, "Kr–C": 2.982, "Molière": 3.025}, {"distance_Å": 2.2, "r²SCAN": -2.693, "LDA": -4.355, "PBE0": -2.46, "ωB97M-V": -2.009, "Hartree–Fock": 0.598, "MP2": -2.24, "CCSD(T)": -2.259, "ZBL": 5.658, "Kr–C": 1.284, "Molière": 1.228}], "closest_approach": {"about": "The turning point of a head-on collision with that energy in the centre-of-mass frame, by interpolating each method's energies.", "values": [{"energy_eV": 1, "distance_Å": {"r²SCAN": 1.946, "LDA": 1.881, "PBE0": 1.954, "ωB97M-V": 1.972, "Hartree–Fock": 2.151, "MP2": 1.945, "CCSD(T)": 1.964, "ZBL": 2.84, "Kr–C": 2.26, "Molière": 2.246}, "formulas'_errors_in_%_of_r²SCAN's_distance": {"ZBL": 46.0, "Kr–C": 16.1, "Molière": 15.4}, "of_the_methods_but_Hartree–Fock": {"spread_in_%_of_r²SCAN's_distance": 4.7, "against_ZBL": "all stop the atoms closer together"}}, {"energy_eV": 3, "distance_Å": {"r²SCAN": 1.88, "LDA": 1.828, "PBE0": 1.887, "ωB97M-V": 1.899, "Hartree–Fock": 2.026, "MP2": 1.878, "CCSD(T)": 1.895, "ZBL": 2.428, "Kr–C": 1.999, "Molière": 2.002}, "formulas'_errors_in_%_of_r²SCAN's_distance": {"ZBL": 29.1, "Kr–C": 6.3, "Molière": 6.5}, "of_the_methods_but_Hartree–Fock": {"spread_in_%_of_r²SCAN's_distance": 3.7, "against_ZBL": "all stop the atoms closer together"}}, {"energy_eV": 10, "distance_Å": {"r²SCAN": 1.731, "LDA": 1.697, "PBE0": 1.736, "ωB97M-V": 1.743, "Hartree–Fock": 1.813, "MP2": 1.73, "CCSD(T)": 1.742, "ZBL": 2.003, "Kr–C": 1.717, "Molière": 1.738}, "formulas'_errors_in_%_of_r²SCAN's_distance": {"ZBL": 15.7, "Kr–C": -0.8, "Molière": 0.4}, "of_the_methods_but_Hartree–Fock": {"spread_in_%_of_r²SCAN's_distance": 2.7, "against_ZBL": "all stop the atoms closer together"}}, {"energy_eV": 30, "distance_Å": {"r²SCAN": 1.52, "LDA": 1.5, "PBE0": 1.522, "ωB97M-V": 1.527, "Hartree–Fock": 1.561, "MP2": 1.517, "CCSD(T)": 1.526, "ZBL": 1.649, "Kr–C": 1.466, "Molière": 1.502}, "formulas'_errors_in_%_of_r²SCAN's_distance": {"ZBL": 8.5, "Kr–C": -3.6, "Molière": -1.2}, "of_the_methods_but_Hartree–Fock": {"spread_in_%_of_r²SCAN's_distance": 1.8, "against_ZBL": "all stop the atoms closer together"}}, {"energy_eV": 100, "distance_Å": {"r²SCAN": 1.245, "LDA": 1.236, "PBE0": 1.245, "ωB97M-V": 1.247, "Hartree–Fock": 1.261, "MP2": 1.246, "CCSD(T)": 1.249, "ZBL": 1.306, "Kr–C": 1.199, "Molière": 1.249}, "formulas'_errors_in_%_of_r²SCAN's_distance": {"ZBL": 4.9, "Kr–C": -3.7, "Molière": 0.3}, "of_the_methods_but_Hartree–Fock": {"spread_in_%_of_r²SCAN's_distance": 1.1, "against_ZBL": "all stop the atoms closer together"}}, {"energy_eV": 300, "distance_Å": {"r²SCAN": 0.995, "LDA": 0.991, "PBE0": 0.995, "ωB97M-V": 0.995, "Hartree–Fock": 0.999, "ZBL": 1.034, "Kr–C": 0.966, "Molière": 1.025}, "formulas'_errors_in_%_of_r²SCAN's_distance": {"ZBL": 3.9, "Kr–C": -2.9, "Molière": 3.1}, "of_the_methods_but_Hartree–Fock": {"spread_in_%_of_r²SCAN's_distance": 0.4, "against_ZBL": "all stop the atoms closer together"}}, {"energy_eV": 1000, "distance_Å": {"r²SCAN": 0.748, "LDA": 0.746, "PBE0": 0.748, "ωB97M-V": 0.748, "Hartree–Fock": 0.749, "ZBL": 0.775, "Kr–C": 0.731, "Molière": 0.791}, "formulas'_errors_in_%_of_r²SCAN's_distance": {"ZBL": 3.6, "Kr–C": -2.2, "Molière": 5.8}, "of_the_methods_but_Hartree–Fock": {"spread_in_%_of_r²SCAN's_distance": 0.2, "against_ZBL": "all stop the atoms closer together"}}, {"energy_eV": 3000, "distance_Å": {"r²SCAN": 0.551, "LDA": 0.551, "PBE0": 0.551, "ωB97M-V": 0.552, "Hartree–Fock": 0.552, "ZBL": 0.572, "Kr–C": 0.543, "Molière": 0.591}, "formulas'_errors_in_%_of_r²SCAN's_distance": {"ZBL": 3.7, "Kr–C": -1.6, "Molière": 7.1}, "of_the_methods_but_Hartree–Fock": {"spread_in_%_of_r²SCAN's_distance": 0.1, "against_ZBL": "all stop the atoms closer together"}}]}, "momentum_transfer_cross_section": {"about": "The classical scattering integral of 1 − cos θ over the impact area, at that energy in the centre-of-mass frame, by our own quadrature. A calculated curve counts only where it's positive, so the pair's attraction is left out. The nuclear stopping is the energy that the moving atom loses to one at rest, integrated over the impact area, and so is that area times half its loss in a head-on collision. It's for the elements' mean masses, and leaves out electronic stopping.", "values": [{"energy_eV": 100, "area_Å²": {"r²SCAN": 5.57, "LDA": 5.48, "PBE0": 5.58, "ωB97M-V": 5.59, "MP2": 5.57, "CCSD(T)": 5.61, "ZBL": 6.15, "Kr–C": 5.09, "Molière": 5.46}, "formulas'_errors_in_%_of_r²SCAN's_area": {"ZBL": 10.4, "Kr–C": -8.7, "Molière": -2.0}, "nuclear_stopping": {"Sn on Os": {"energy_in_the_laboratory_eV": 162, "eV_Å²": {"r²SCAN": 428.0, "ZBL": 472.0}}, "Os on Sn": {"energy_in_the_laboratory_eV": 260, "eV_Å²": {"r²SCAN": 686.0, "ZBL": 757.0}}}}, {"energy_eV": 300, "area_Å²": {"r²SCAN": 3.65, "LDA": 3.62, "PBE0": 3.65, "ωB97M-V": 3.65, "ZBL": 3.92, "Kr–C": 3.39, "Molière": 3.76}, "formulas'_errors_in_%_of_r²SCAN's_area": {"ZBL": 7.3, "Kr–C": -7.1, "Molière": 3.1}, "nuclear_stopping": {"Sn on Os": {"energy_in_the_laboratory_eV": 487, "eV_Å²": {"r²SCAN": 841.0, "ZBL": 903.0}}, "Os on Sn": {"energy_in_the_laboratory_eV": 781, "eV_Å²": {"r²SCAN": 1350.0, "ZBL": 1450.0}}}}, {"energy_eV": 1000, "area_Å²": {"r²SCAN": 2.11, "LDA": 2.1, "PBE0": 2.1, "ωB97M-V": 2.11, "ZBL": 2.26, "Kr–C": 2.01, "Molière": 2.32}, "formulas'_errors_in_%_of_r²SCAN's_area": {"ZBL": 7.3, "Kr–C": -4.7, "Molière": 10.1}, "nuclear_stopping": {"Sn on Os": {"energy_in_the_laboratory_eV": 1624, "eV_Å²": {"r²SCAN": 1620.0, "ZBL": 1740.0}}, "Os on Sn": {"energy_in_the_laboratory_eV": 2602, "eV_Å²": {"r²SCAN": 2590.0, "ZBL": 2780.0}}}}, {"energy_eV": 3000, "area_Å²": {"r²SCAN": 1.19, "LDA": 1.19, "PBE0": 1.19, "ωB97M-V": 1.19, "ZBL": 1.27, "Kr–C": 1.14, "Molière": 1.36}, "formulas'_errors_in_%_of_r²SCAN's_area": {"ZBL": 6.9, "Kr–C": -4.0, "Molière": 13.8}, "nuclear_stopping": {"Sn on Os": {"energy_in_the_laboratory_eV": 4872, "eV_Å²": {"r²SCAN": 2750.0, "ZBL": 2940.0}}, "Os on Sn": {"energy_in_the_laboratory_eV": 7807, "eV_Å²": {"r²SCAN": 4400.0, "ZBL": 4710.0}}}}]}, "electronic_states": {"about": "In r²SCAN. The screening is the energy as a share of the bare nuclei's repulsion. The spin is the excess of electrons with one spin over those with the other, or 2S. Where S² is well over S(S + 1), the determinant mixes several spin states, and its spin needn't be the true ground state's. Other methods' spins are given where their lowest configuration's differs. A dipole is positive if the second atom's end is. The next configuration's energy is over the lowest's, and is given only where one that was run lies within 1 eV. It has to differ in its numbers of σ, π, δ or φ electrons, or of doubly filled orbitals.", "values": [{"distance_Å": 0.4, "screening": 0.0608, "electrons": "44 σ, 50 π, 24 δ, 8 φ", "spin": 2, "S²": 2.01, "highest_filled_level_eV": -4.92, "dipole_D": 0.77, "next_configuration_eV": 0.1, "starts_tried": 18}, {"distance_Å": 0.45, "screening": 0.0474, "electrons": "44 σ, 52 π, 24 δ, 6 φ", "spin": 0, "S²": 1.16, "highest_filled_level_eV": -5.34, "dipole_D": 1.48, "spin_in_other_methods": {"LDA": 2, "PBE0": 2, "ωB97M-V": 2}, "next_configuration_eV": 0.84, "starts_tried": 20}, {"distance_Å": 0.5, "screening": 0.0377, "electrons": "44 σ, 52 π, 24 δ, 6 φ", "spin": 2, "S²": 3.01, "highest_filled_level_eV": -3.88, "dipole_D": 1.71, "next_configuration_eV": 0.56, "starts_tried": 20}, {"distance_Å": 0.6, "screening": 0.0248, "electrons": "46 σ, 52 π, 24 δ, 4 φ", "spin": 0, "S²": 0.0, "highest_filled_level_eV": -5.98, "dipole_D": -0.04, "starts_tried": 8}, {"distance_Å": 0.7, "screening": 0.0166, "electrons": "46 σ, 52 π, 24 δ, 4 φ", "spin": 0, "S²": 0.0, "highest_filled_level_eV": -5.64, "dipole_D": -0.92, "starts_tried": 6}, {"distance_Å": 0.8, "screening": 0.0111, "electrons": "46 σ, 52 π, 24 δ, 4 φ", "spin": 0, "S²": 0.0, "highest_filled_level_eV": -5.68, "dipole_D": -0.73, "starts_tried": 7}, {"distance_Å": 0.9, "screening": 0.00763, "electrons": "46 σ, 52 π, 24 δ, 4 φ", "spin": 0, "S²": 0.0, "highest_filled_level_eV": -5.84, "dipole_D": 0.02, "starts_tried": 7}, {"distance_Å": 1.0, "screening": 0.00536, "electrons": "46 σ, 52 π, 24 δ, 4 φ", "spin": 0, "S²": 0.0, "highest_filled_level_eV": -5.77, "dipole_D": 0.63, "starts_tried": 10}, {"distance_Å": 1.1, "screening": 0.00379, "electrons": "46 σ, 52 π, 24 δ, 4 φ", "spin": 0, "S²": 0.0, "highest_filled_level_eV": -5.49, "dipole_D": 0.68, "starts_tried": 10}, {"distance_Å": 1.2, "screening": 0.00267, "electrons": "46 σ, 52 π, 24 δ, 4 φ", "spin": 0, "S²": 0.0, "highest_filled_level_eV": -5.25, "dipole_D": 0.51, "starts_tried": 20}, {"distance_Å": 1.3, "screening": 0.00187, "electrons": "46 σ, 52 π, 24 δ, 4 φ", "spin": 0, "S²": 0.0, "highest_filled_level_eV": -5.08, "dipole_D": 0.25, "starts_tried": 27}, {"distance_Å": 1.4, "screening": 0.0013, "electrons": "46 σ, 52 π, 24 δ, 4 φ", "spin": 0, "S²": 0.0, "highest_filled_level_eV": -4.94, "dipole_D": -0.17, "starts_tried": 30}, {"distance_Å": 1.5, "screening": 0.000901, "electrons": "46 σ, 52 π, 24 δ, 4 φ", "spin": 0, "S²": 0.03, "highest_filled_level_eV": -4.58, "dipole_D": -0.76, "spin_in_other_methods": {"Hartree–Fock": 2}, "next_configuration_eV": 0.22, "starts_tried": 32}, {"distance_Å": 1.6, "screening": 0.000593, "electrons": "47 σ, 52 π, 23 δ, 4 φ", "spin": 2, "S²": 2.03, "highest_filled_level_eV": -4.79, "dipole_D": -0.87, "next_configuration_eV": 0.6, "starts_tried": 34}, {"distance_Å": 1.8, "screening": 0.000208, "electrons": "47 σ, 52 π, 23 δ, 4 φ", "spin": 2, "S²": 2.02, "highest_filled_level_eV": -4.7, "dipole_D": 0.61, "next_configuration_eV": 0.11, "starts_tried": 41}, {"distance_Å": 2.0, "screening": -7.51e-06, "electrons": "48 σ, 52 π, 22 δ, 4 φ", "spin": 2, "S²": 2.06, "highest_filled_level_eV": -4.75, "dipole_D": 0.54, "spin_in_other_methods": {"MP2": 0}, "next_configuration_eV": 0.13, "starts_tried": 35}, {"distance_Å": 2.2, "screening": -0.000108, "electrons": "48 σ, 52 π, 22 δ, 4 φ", "spin": 2, "S²": 2.17, "highest_filled_level_eV": -4.56, "dipole_D": 0.34, "spin_in_other_methods": {"MP2": 0}, "next_configuration_eV": 0.15, "starts_tried": 39}]}, "convergence_with_the_basis": [{"distance_Å": 0.6, "r²SCAN_eV": {"double_zeta": 2287.1, "triple_zeta": 2260.3, "quadruple_zeta": 2252.5}, "triple_over_quadruple_in_%": 0.3}, {"distance_Å": 1.0, "r²SCAN_eV": {"double_zeta": 299.2, "triple_zeta": 293.1, "quadruple_zeta": 291.1}, "triple_over_quadruple_in_%": 0.7}, {"distance_Å": 1.5, "r²SCAN_eV": {"double_zeta": 33.69, "triple_zeta": 32.86, "quadruple_zeta": 32.62}, "triple_over_quadruple_in_%": 0.7}, {"distance_Å": 1.8, "r²SCAN_eV": {"double_zeta": 6.461, "triple_zeta": 6.323, "quadruple_zeta": 6.269}, "triple_over_quadruple_in_%": 0.9}], "against_VASP": {"about": "How close VASP's PAW files can come. These are other runs than those above: r²SCAN without spin and with Fermi smearing of 0.3 eV, for the pair and its atoms, so that both codes treat spin and occupations alike. The values are free energies. VASP had its PBE-made files, a cubic box of 11 Å and the stated cutoff. Its error is against PySCF with all electrons, and includes those of its frozen cores, its overlapping spheres, its cutoff and its box, and that of PySCF's basis. The box's reached 3.5% in tests with Cs, at 3 eV. VASP's error is given as a percentage only where the all-electron repulsion is over 3 eV. A null is a run that didn't converge or finish, as VASP's may not where its spheres overlap far.", "values": [{"distance_Å": 1.1, "all_electrons_eV": 186.7, "VASP_eV": {"Sn and Os at 400 eV": 54.37, "Sn_d and Os_pv at 400 eV": 124.2, "Sn_sv_GW and Os_sv_GW at 900 eV": 213.9}, "error_in_%": {"Sn and Os at 400 eV": -70.9, "Sn_d and Os_pv at 400 eV": -33.5, "Sn_sv_GW and Os_sv_GW at 900 eV": 14.6}}, {"distance_Å": 1.2, "all_electrons_eV": 120.0, "VASP_eV": {"Sn and Os at 400 eV": 39.67, "Sn_d and Os_pv at 400 eV": 83.68, "Sn_sv_GW and Os_sv_GW at 900 eV": 132.7}, "error_in_%": {"Sn and Os at 400 eV": -66.9, "Sn_d and Os_pv at 400 eV": -30.3, "Sn_sv_GW and Os_sv_GW at 900 eV": 10.6}}, {"distance_Å": 1.3, "all_electrons_eV": 76.96, "VASP_eV": {"Sn and Os at 400 eV": 28.67, "Sn_d and Os_pv at 400 eV": 56.77, "Sn_sv_GW and Os_sv_GW at 900 eV": 82.51}, "error_in_%": {"Sn and Os at 400 eV": -62.7, "Sn_d and Os_pv at 400 eV": -26.2, "Sn_sv_GW and Os_sv_GW at 900 eV": 7.2}}, {"distance_Å": 1.4, "all_electrons_eV": 49.13, "VASP_eV": {"Sn and Os at 400 eV": 20.39, "Sn_d and Os_pv at 400 eV": 38.27, "Sn_sv_GW and Os_sv_GW at 900 eV": 51.37}, "error_in_%": {"Sn and Os at 400 eV": -58.5, "Sn_d and Os_pv at 400 eV": -22.1, "Sn_sv_GW and Os_sv_GW at 900 eV": 4.6}}, {"distance_Å": 1.5, "all_electrons_eV": 30.93, "VASP_eV": {"Sn and Os at 400 eV": 14.02, "Sn_d and Os_pv at 400 eV": 25.32, "Sn_sv_GW and Os_sv_GW at 900 eV": 31.81}, "error_in_%": {"Sn and Os at 400 eV": -54.7, "Sn_d and Os_pv at 400 eV": -18.1, "Sn_sv_GW and Os_sv_GW at 900 eV": 2.8}}, {"distance_Å": 1.6, "all_electrons_eV": 18.67, "VASP_eV": {"Sn and Os at 400 eV": 8.978, "Sn_d and Os_pv at 400 eV": 16.03, "Sn_sv_GW and Os_sv_GW at 900 eV": 19.07}, "error_in_%": {"Sn and Os at 400 eV": -51.9, "Sn_d and Os_pv at 400 eV": -14.1, "Sn_sv_GW and Os_sv_GW at 900 eV": 2.1}}, {"distance_Å": 1.8, "all_electrons_eV": 4.593, "VASP_eV": {"Sn and Os at 400 eV": 1.719, "Sn_d and Os_pv at 400 eV": 4.245, "Sn_sv_GW and Os_sv_GW at 900 eV": 4.688}, "error_in_%": {"Sn and Os at 400 eV": -62.6, "Sn_d and Os_pv at 400 eV": -7.6, "Sn_sv_GW and Os_sv_GW at 900 eV": 2.1}}, {"distance_Å": 2.0, "all_electrons_eV": -1.593, "VASP_eV": {"Sn and Os at 400 eV": -2.361, "Sn_d and Os_pv at 400 eV": -1.591, "Sn_sv_GW and Os_sv_GW at 900 eV": -1.6}}, {"distance_Å": 2.2, "all_electrons_eV": -3.937, "VASP_eV": {"Sn and Os at 400 eV": -4.136, "Sn_d and Os_pv at 400 eV": -3.923, "Sn_sv_GW and Os_sv_GW at 900 eV": -3.954}}, {"distance_Å": 2.4, "all_electrons_eV": -4.473, "VASP_eV": {"Sn and Os at 400 eV": -4.529, "Sn_d and Os_pv at 400 eV": -4.464, "Sn_sv_GW and Os_sv_GW at 900 eV": -4.482}}]}, "run_times": ["a free atom's levels in PySCF, in r²SCAN and then Hartree–Fock, to choose its frozen core, 2 runs (1 atoms): 9 to 20 s each on 16 vCPUs (AMD EPYC).", "all-electron runs of a free atom in PySCF: a search of its configurations in r²SCAN, and then LDA, PBE0, ωB97M-V, Hartree–Fock, MP2 and CCSD(T), 2 runs (1 atoms): 31 to 340 s each on 16 vCPUs (AMD EPYC, Intel Xeon).", "all-electron runs of the pair at each distance in PySCF: a search of its configurations in r²SCAN, and then LDA, PBE0, ωB97M-V, Hartree–Fock, MP2 and CCSD(T) (2 atoms): 11,508 s on 32 vCPUs (Intel Xeon).", "a search of the pair's configurations, in all-electron Hartree–Fock in PySCF (2 atoms): 5,113 s on 32 vCPUs (AMD EPYC).", "all-electron runs of a free atom in PySCF, from each high-spin filling of its s and d orbitals: r²SCAN, LDA, PBE0, ωB97M-V, Hartree–Fock, MP2 and CCSD(T) (1 atoms): 631 s on 16 vCPUs (AMD EPYC).", "all-electron r²SCAN single points without spin in PySCF, of the pair and its atoms (2 atoms): 394 s on 16 vCPUs (AMD EPYC)."]}